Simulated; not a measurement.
{"material": "Al₀.₃₇₅Ga₀.₆₂₅N/In₀.₂₅Ga₀.₇₅N on ZnO(0001)", "family": "junctions of wurtzite nitrides and oxides", "design": {"substrate": "ZnO", "face": "0001", "first": "Al0.375Ga0.625N", "second": "In0.25Ga0.75N"}, "junction": "Al₀.₃₇₅Ga₀.₆₂₅N/In₀.₂₅Ga₀.₇₅N on ZnO(0001)", "substrate": "ZnO", "face": "0001", "method": "VASP. Each layer is strained to the substrate's lattice and relaxed in r²SCAN+rVV10. Its band edges are HSE06's, plus the shift that spin–orbit coupling gives the valence edge in r²SCAN. A superlattice of the two, relaxed in r²SCAN, lines them up. An alloy's conduction edge is the centre of its lowest unfolded valley.", "check_against_measurements": {"summary": "Against ten measured wurtzite junctions, all with GaN or ZnO as one side, changes in the barrier for holes were worse than predicting none. That comes from ScAlN on GaN, which missed a second-hand value (Jin et al., 2020, as quoted by Lonergan et al., 2026) by 0.79 eV. Our DFT code gives the same barrier within 0.01, and the cause is unchecked. Scandium was left out of these rules after that was seen. The other nine missed by 0.07 on average, where their measured barriers average only 0.11 and none is over 0.25, so they miss the bar too. Of four barriers for electrons, two came out at about half the measured value, and one at over twice it. Larger barriers are unchecked, and the gaps weren't scored.", "properties": {"barrier for electrons": {"bar": "missed, with only four measured junctions against the six needed, which were 0.18 eV off on barriers that average 0.33", "least_change_taken_as_resolved": "0.35 eV"}, "barrier for holes": {"bar": "missed, with an error in a change of 0.25 eV, or 0.09 without one junction with scandium, where predicting no change has 0.17 and the bar is half of that", "least_change_taken_as_resolved": "0.35 eV"}}, "failed": {"barrier for holes, counting one junction with scandium, which was then left out of the family": "an error in a change of 0.25 eV, against a bar of 0.09 and 0.17 for predicting no change"}}, "limits": "The atoms are at rest and the interfaces abrupt. Each layer is taken as coherent and uniform, whether or not it could be grown so. This method's gaps are mostly too small, by up to about 0.3 eV in cubic III–V compounds, 0.5 in cubic II–VI ones and 0.9 in ZnO, so it can close a narrow gap that is really open. On this polar face the layers' polarisation gives them fields. The barriers are the steps at the interfaces, without those. An alloy's small cell can split its top valence bands without any strain, which lifts its valence edge. The small cell also mixes the valleys, so the conduction edge can lie 0.3 eV above the cell's lowest level, and is then uncertain by about 0.1. The line-up is the mean over two cuts of the alloy's cell, of which the first is shown.", "definition": "A barrier is the step in energy that a carrier meets in passing from the first layer into the second, as the mean of the superlattice's two interfaces. For electrons it is the second layer's conduction edge less the first's, and for holes the first layer's valence edge less the second's.", "barriers_eV": {"HSE06": {"electrons": -0.984, "holes": -0.359}, "HSE06 with spin–orbit coupling": {"electrons": -0.984, "holes": -0.358}}, "alignment_as_calculated": "of type I, with both carriers in the second layer", "fields_along_0001_in_the_superlattices_layers_MV_per_cm": [4.5, -3.3], "first_layer": {"material": "Al0.375Ga0.625N", "cell": "one special quasirandom structure of 32 atoms", "unstrained_a_by_Vegards_law_A": 3.152, "mean_strain_in_plane_percent": 2.41, "strain_along_growth_axis_percent": -1.07, "mean_tensile_stress_in_plane_GPa": 10.5, "mean_bond_lengths_A": {"Al–N": 1.919, "Ga–N": 1.968}, "band_gap_eV": {"HSE06": 3.633, "HSE06 with spin–orbit coupling": 3.634}, "HSE06_valleys_above_conduction_edge_eV": {"Γ": [0.0], "U": [1.89, 1.9, 1.89], "M": [2.42, 2.42, 2.43], "K": [2.73]}, "r2SCAN_splitting_of_top_two_valence_bands_by_strain_and_the_cells_low_symmetry_eV": 0.227, "structure_before_relaxing": {"cell_A": [[6.456, 0.0, 0.0], [-3.228, 5.591, 0.0], [0.0, 0.0, 10.059]], "symbols": ["Al", "N", "Ga", "N", "Ga", "N", "Al", "N", "Ga", "N", "Al", "N", "Ga", "N", "Ga", "N", "Ga", "N", "Ga", "N", "Ga", "N", "Al", "N", "Ga", "N", "Ga", "N", "Al", "N", "Al", "N"], "positions_A": [[0.0, 1.864, 1.257], [0.0, 1.864, 3.143], [1.614, 0.932, 3.772], [1.614, 0.932, 0.629], [0.0, 1.864, 6.287], [0.0, 1.864, 8.173], [1.614, 0.932, 8.802], [1.614, 0.932, 5.658], [-1.614, 4.659, 1.257], [-1.614, 4.659, 3.143], [0.0, 3.727, 3.772], [0.0, 3.727, 0.629], [-1.614, 4.659, 6.287], [-1.614, 4.659, 8.173], [0.0, 3.727, 8.802], [0.0, 3.727, 5.658], [3.228, 1.864, 1.257], [3.228, 1.864, 3.143], [4.842, 0.932, 3.772], [4.842, 0.932, 0.629], [3.228, 1.864, 6.287], [3.228, 1.864, 8.173], [4.842, 0.932, 8.802], [4.842, 0.932, 5.658], [1.614, 4.659, 1.257], [1.614, 4.659, 3.143], [3.228, 3.727, 3.772], [3.228, 3.727, 0.629], [1.614, 4.659, 6.287], [1.614, 4.659, 8.173], [3.228, 3.727, 8.802], [3.228, 3.727, 5.658]]}, "structure_after_relaxing": {"cell_A": [[6.456, 0.0, 0.0], [-3.228, 5.591, 0.0], [0.0, 0.0, 10.095]], "symbols": ["Al", "N", "Ga", "N", "Ga", "N", "Al", "N", "Ga", "N", "Al", "N", "Ga", "N", "Ga", "N", "Ga", "N", "Ga", "N", "Ga", "N", "Al", "N", "Ga", "N", "Ga", "N", "Al", "N", "Al", "N"], "positions_A": [[-0.002, 1.861, 1.23], [-0.004, 1.904, 3.139], [1.61, 0.936, 3.751], [1.575, 0.951, 0.626], [-0.001, 1.867, 6.299], [0.001, 1.823, 8.255], [1.611, 0.933, 8.82], [1.615, 0.935, 5.703], [-1.617, 4.659, 1.23], [-1.581, 4.637, 3.193], [0.002, 3.722, 3.762], [0.002, 3.687, 0.666], [-1.609, 4.658, 6.297], [-1.645, 4.681, 8.259], [0.005, 3.727, 8.811], [0.037, 3.745, 5.676], [3.23, 1.865, 1.206], [3.231, 1.866, 3.162], [4.846, 0.932, 3.763], [4.881, 0.948, 0.617], [3.229, 1.862, 6.318], [3.228, 1.86, 8.288], [4.846, 0.927, 8.809], [4.842, 0.893, 5.724], [1.616, 4.661, 1.231], [1.58, 4.64, 3.188], [3.225, 3.728, 3.774], [3.225, 3.733, 0.595], [1.61, 4.658, 6.299], [1.645, 4.681, 8.206], [3.223, 3.732, 8.796], [3.193, 3.744, 5.734]]}}, "second_layer": {"material": "In0.25Ga0.75N", "cell": "one special quasirandom structure of 32 atoms", "unstrained_a_by_Vegards_law_A": 3.272, "mean_strain_in_plane_percent": -1.34, "strain_along_growth_axis_percent": 0.93, "mean_tensile_stress_in_plane_GPa": -5.3, "mean_bond_lengths_A": {"Ga–N": 1.954, "In–N": 2.102}, "band_gap_eV": {"HSE06": 2.289, "HSE06 with spin–orbit coupling": 2.291}, "HSE06_valleys_above_conduction_edge_eV": {"Γ": [0.0], "U": [2.54, 2.55, 2.57], "K": [3.54], "M": [3.72, 3.73, 3.72]}, "r2SCAN_splitting_of_top_two_valence_bands_by_strain_and_the_cells_low_symmetry_eV": 0.055, "structure_before_relaxing": {"cell_A": [[6.456, 0.0, 0.0], [-3.228, 5.591, 0.0], [0.0, 0.0, 10.715]], "symbols": ["In", "N", "Ga", "N", "Ga", "N", "Ga", "N", "Ga", "N", "In", "N", "Ga", "N", "Ga", "N", "Ga", "N", "Ga", "N", "In", "N", "Ga", "N", "Ga", "N", "Ga", "N", "In", "N", "Ga", "N"], "positions_A": [[0.0, 1.864, 1.339], [0.0, 1.864, 3.348], [1.614, 0.932, 4.018], [1.614, 0.932, 0.67], [0.0, 1.864, 6.697], [0.0, 1.864, 8.706], [1.614, 0.932, 9.375], [1.614, 0.932, 6.027], [-1.614, 4.659, 1.339], [-1.614, 4.659, 3.348], [0.0, 3.727, 4.018], [0.0, 3.727, 0.67], [-1.614, 4.659, 6.697], [-1.614, 4.659, 8.706], [0.0, 3.727, 9.375], [0.0, 3.727, 6.027], [3.228, 1.864, 1.339], [3.228, 1.864, 3.348], [4.842, 0.932, 4.018], [4.842, 0.932, 0.67], [3.228, 1.864, 6.697], [3.228, 1.864, 8.706], [4.842, 0.932, 9.375], [4.842, 0.932, 6.027], [1.614, 4.659, 1.339], [1.614, 4.659, 3.348], [3.228, 3.727, 4.018], [3.228, 3.727, 0.67], [1.614, 4.659, 6.697], [1.614, 4.659, 8.706], [3.228, 3.727, 9.375], [3.228, 3.727, 6.027]]}, "structure_after_relaxing": {"cell_A": [[6.456, 0.0, 0.0], [-3.228, 5.591, 0.0], [0.0, 0.0, 10.727]], "symbols": ["In", "N", "Ga", "N", "Ga", "N", "Ga", "N", "Ga", "N", "In", "N", "Ga", "N", "Ga", "N", "Ga", "N", "Ga", "N", "In", "N", "Ga", "N", "Ga", "N", "Ga", "N", "In", "N", "Ga", "N"], "positions_A": [[0.011, 1.86, 1.331], [0.015, 1.773, 3.425], [1.604, 0.91, 4.026], [1.711, 0.877, 0.597], [-0.006, 1.833, 6.731], [-0.011, 1.845, 8.74], [1.616, 0.915, 9.39], [1.528, 0.867, 6.001], [-1.615, 4.677, 1.304], [-1.691, 4.727, 3.244], [-0.013, 3.756, 4.071], [-0.013, 3.836, 0.612], [-1.64, 4.659, 6.734], [-1.645, 4.652, 8.718], [-0.024, 3.731, 9.385], [-0.086, 3.675, 6.19], [3.218, 1.846, 1.34], [3.219, 1.854, 3.337], [4.854, 0.927, 3.983], [4.743, 0.89, 0.644], [3.236, 1.879, 6.708], [3.227, 1.875, 8.842], [4.827, 0.931, 9.445], [4.94, 0.978, 5.918], [1.606, 4.67, 1.299], [1.692, 4.713, 3.26], [3.242, 3.75, 3.921], [3.231, 3.718, 0.706], [1.665, 4.666, 6.771], [1.626, 4.653, 8.891], [3.237, 3.723, 9.48], [3.34, 3.791, 5.864]]}}, "superlattice_before_relaxing": {"cell_A": [[6.456, 0.0, 0.0], [-3.228, 5.591, 0.0], [0.0, 0.0, 31.234]], "symbols": ["Al", "N", "Ga", "N", "Ga", "N", "Al", "N", "Ga", "N", "Al", "N", "Ga", "N", "Ga", "N", "Ga", "N", "Ga", "N", "Ga", "N", "Al", "N", "Ga", "N", "Ga", "N", "Al", "N", "Al", "N", "Al", "N", "Ga", "N", "Ga", "N", "Al", "N", "Ga", "N", "Ga", "N", "Ga", "N", "Ga", "N", "In", "N", "Ga", "N", "Ga", "N", "Ga", "N", "Ga", "N", "In", "N", "Ga", "N", "Ga", "N", "Ga", "N", "Ga", "N", "In", "N", "Ga", "N", "Ga", "N", "Ga", "N", "In", "N", "Ga", "N", "In", "N", "Ga", "N", "Ga", "N", "In", "N", "Ga", "N", "Ga", "N", "Ga", "N", "Ga", "N"], "positions_A": [[-0.002, 1.861, 1.23], [-0.004, 1.904, 3.139], [1.61, 0.936, 3.751], [1.575, 0.951, 0.626], [-0.001, 1.867, 6.299], [0.001, 1.823, 8.255], [1.611, 0.933, 8.82], [1.615, 0.935, 5.703], [-1.617, 4.659, 1.23], [-1.581, 4.637, 3.193], [0.002, 3.722, 3.762], [0.002, 3.687, 0.666], [-1.609, 4.658, 6.297], [-1.645, 4.681, 8.259], [0.005, 3.727, 8.811], [0.037, 3.745, 5.676], [3.23, 1.865, 1.206], [3.231, 1.866, 3.162], [4.846, 0.932, 3.763], [4.881, 0.948, 0.617], [3.229, 1.862, 6.318], [3.228, 1.86, 8.288], [4.846, 0.927, 8.809], [4.842, 0.893, 5.724], [1.616, 4.661, 1.231], [1.58, 4.64, 3.188], [3.225, 3.728, 3.774], [3.225, 3.733, 0.595], [1.61, 4.658, 6.299], [1.645, 4.681, 8.206], [3.223, 3.732, 8.796], [3.193, 3.744, 5.734], [-0.002, 1.861, 11.325], [-0.004, 1.904, 13.234], [1.61, 0.936, 13.846], [1.575, 0.951, 10.721], [-1.617, 4.659, 11.325], [-1.581, 4.637, 13.288], [0.002, 3.722, 13.858], [0.002, 3.687, 10.761], [3.23, 1.865, 11.301], [3.231, 1.866, 13.257], [4.846, 0.932, 13.858], [4.881, 0.948, 10.712], [1.616, 4.661, 11.327], [1.58, 4.64, 13.283], [3.225, 3.728, 13.869], [3.225, 3.733, 10.69], [0.011, 1.86, 16.473], [0.015, 1.773, 18.568], [1.604, 0.91, 19.169], [1.711, 0.877, 15.74], [-0.006, 1.833, 21.874], [-0.011, 1.845, 23.883], [1.616, 0.915, 24.533], [1.528, 0.867, 21.144], [-1.615, 4.677, 16.446], [-1.691, 4.727, 18.387], [-0.013, 3.756, 19.214], [-0.013, 3.836, 15.755], [-1.64, 4.659, 21.877], [-1.645, 4.652, 23.861], [-0.024, 3.731, 24.528], [-0.086, 3.675, 21.333], [3.218, 1.846, 16.482], [3.219, 1.854, 18.479], [4.854, 0.927, 19.126], [4.743, 0.89, 15.787], [3.236, 1.879, 21.851], [3.227, 1.875, 23.985], [4.827, 0.931, 24.587], [4.94, 0.978, 21.06], [1.606, 4.67, 16.442], [1.692, 4.713, 18.403], [3.242, 3.75, 19.064], [3.231, 3.718, 15.849], [1.665, 4.666, 21.914], [1.626, 4.653, 24.034], [3.237, 3.723, 24.622], [3.34, 3.791, 21.006], [0.011, 1.86, 27.201], [0.015, 1.773, 29.296], [1.604, 0.91, 29.896], [1.711, 0.877, 26.467], [-1.615, 4.677, 27.174], [-1.691, 4.727, 29.114], [-0.013, 3.756, 29.941], [-0.013, 3.836, 26.483], [3.218, 1.846, 27.21], [3.219, 1.854, 29.207], [4.854, 0.927, 29.853], [4.743, 0.89, 26.515], [1.606, 4.67, 27.17], [1.692, 4.713, 29.13], [3.242, 3.75, 29.791], [3.231, 3.718, 26.576]]}, "superlattice_after_relaxing": {"cell_A": [[6.456, 0.0, 0.0], [-3.228, 5.591, 0.0], [0.0, 0.0, 31.234]], "symbols": ["Al", "N", "Ga", "N", "Ga", "N", "Al", "N", "Ga", "N", "Al", "N", "Ga", "N", "Ga", "N", "Ga", "N", "Ga", "N", "Ga", "N", "Al", "N", "Ga", "N", "Ga", "N", "Al", "N", "Al", "N", "Al", "N", "Ga", "N", "Ga", "N", "Al", "N", "Ga", "N", "Ga", "N", "Ga", "N", "Ga", "N", "In", "N", "Ga", "N", "Ga", "N", "Ga", "N", "Ga", "N", "In", "N", "Ga", "N", "Ga", "N", "Ga", "N", "Ga", "N", "In", "N", "Ga", "N", "Ga", "N", "Ga", "N", "In", "N", "Ga", "N", "In", "N", "Ga", "N", "Ga", "N", "In", "N", "Ga", "N", "Ga", "N", "Ga", "N", "Ga", "N"], "positions_A": [[-0.009, 1.845, 1.234], [-0.007, 1.887, 3.136], [1.607, 0.931, 3.761], [1.576, 0.937, 0.614], [-0.001, 1.867, 6.303], [0.003, 1.825, 8.249], [1.611, 0.934, 8.827], [1.616, 0.934, 5.702], [-1.635, 4.655, 1.25], [-1.594, 4.633, 3.2], [-0.0, 3.714, 3.752], [-0.008, 3.684, 0.76], [-1.605, 4.656, 6.302], [-1.641, 4.683, 8.255], [0.008, 3.727, 8.82], [0.037, 3.742, 5.662], [3.223, 1.861, 1.196], [3.227, 1.864, 3.15], [4.841, 0.928, 3.773], [4.866, 0.937, 0.605], [3.229, 1.858, 6.33], [3.23, 1.86, 8.288], [4.851, 0.928, 8.816], [4.839, 0.891, 5.723], [1.621, 4.657, 1.245], [1.586, 4.636, 3.191], [3.221, 3.721, 3.792], [3.221, 3.727, 0.551], [1.607, 4.656, 6.302], [1.646, 4.682, 8.2], [3.225, 3.735, 8.794], [3.192, 3.741, 5.74], [0.004, 1.866, 11.341], [0.005, 1.912, 13.252], [1.637, 0.935, 13.846], [1.577, 0.957, 10.717], [-1.617, 4.662, 11.324], [-1.582, 4.641, 13.274], [0.007, 3.749, 13.854], [0.008, 3.69, 10.762], [3.235, 1.874, 11.297], [3.237, 1.881, 13.238], [4.833, 0.935, 13.856], [4.89, 0.953, 10.71], [1.627, 4.665, 11.33], [1.596, 4.643, 13.277], [3.235, 3.73, 13.891], [3.23, 3.738, 10.676], [0.014, 1.874, 16.466], [0.02, 1.779, 18.569], [1.609, 0.913, 19.162], [1.727, 0.894, 15.778], [-0.003, 1.834, 21.87], [-0.014, 1.843, 23.888], [1.612, 0.913, 24.529], [1.528, 0.867, 21.146], [-1.598, 4.681, 16.439], [-1.683, 4.729, 18.389], [-0.007, 3.759, 19.212], [0.011, 3.848, 15.743], [-1.638, 4.66, 21.874], [-1.647, 4.651, 23.865], [-0.029, 3.727, 24.526], [-0.086, 3.675, 21.337], [3.233, 1.858, 16.496], [3.229, 1.86, 18.496], [4.863, 0.932, 19.128], [4.749, 0.893, 15.793], [3.236, 1.878, 21.842], [3.221, 1.872, 23.983], [4.822, 0.929, 24.573], [4.943, 0.978, 21.068], [1.618, 4.677, 16.453], [1.7, 4.718, 18.417], [3.251, 3.756, 19.066], [3.236, 3.726, 15.856], [1.664, 4.664, 21.909], [1.62, 4.649, 24.036], [3.234, 3.72, 24.609], [3.343, 3.793, 21.015], [-0.002, 1.849, 27.193], [-0.009, 1.756, 29.299], [1.607, 0.918, 29.873], [1.703, 0.873, 26.472], [-1.631, 4.672, 27.17], [-1.717, 4.723, 29.124], [-0.009, 3.759, 29.875], [-0.023, 3.831, 26.493], [3.214, 1.845, 27.195], [3.215, 1.854, 29.194], [4.828, 0.915, 29.862], [4.734, 0.886, 26.504], [1.604, 4.669, 27.15], [1.696, 4.718, 29.112], [3.217, 3.737, 29.802], [3.224, 3.714, 26.568]]}, "run_times": ["r²SCAN+rVV10 relaxation of a strained layer in VASP, 2 runs (32 atoms): 1,096 to 1,764 s each on 16 vCPUs (AMD EPYC).", "r²SCAN and HSE06 levels of a strained layer in VASP, 2 runs (32 atoms): 1,923 to 6,073 s each on 16 vCPUs (AMD EPYC, Intel Xeon).", "r²SCAN levels of a strained layer, without and with spin–orbit coupling, in VASP, 2 runs (32 atoms): 1,012 to 1,017 s each on 16 vCPUs (AMD EPYC).", "r²SCAN relaxation of the superlattice in VASP, 2 runs (96 atoms): 2,600 to 2,988 s each on 60 vCPUs (AMD EPYC, Intel Xeon)."]}